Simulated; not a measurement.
{"formula": "Cd4P2I3", "space_group": "Pbca", "property": "relaxed structure and ground state", "method": {"name": "rVV10", "program": "VASP 6.6.1", "in_general": "The crystal is relaxed with density functional theory in VASP, a plane-wave PAW code, using rVV10, a nonlocal van der Waals functional, with spin. DFT starts from a learned potential's guess (PET-MAD or PET-OMat) where that lies near the starting structure, and from the starting structure too where the guess goes far. A few collinear magnetic orders are tried wherever a moment survives, and the relaxation keeps the starting symmetry unless such an order lowers it. All this is at 0 K, for perfectly ordered crystals, without zero-point energy, spin–orbit coupling or a Hubbard U. VASP gives the energies, forces and stresses, and our own optimiser moves the atoms and the cell, with the stress corrected for the finite cutoff.", "caveats": ["Spin–orbit coupling, which is left out, may narrow this gap. In our tests on 207 iodides, pooled over methods from PBE and r²SCAN to hybrids and G₀W₀, it took 0.2 eV off the gap in the median, and up to 0.5."]}, "values": {"volume_Å3_per_atom": 30.1, "density_g_per_cm3": 5.47, "formation_energy_eV_per_atom": -0.344, "band_gap_eV": 1.25, "least_direct_gap_eV": 1.26, "magnetic_order": "none"}, "structure": {"cell": {"a": 12.825, "b": 13.101, "c": 12.896}, "sites": [["Cd", "8c", 0.0416, 0.2138, 0.0738], ["Cd", "8c", 0.0883, 0.0607, 0.7914], ["Cd", "8c", 0.0946, 0.5155, 0.9289], ["Cd", "8c", 0.203, 0.5914, 0.5765], ["P", "8c", 0.0533, 0.5467, 0.4522], ["P", "8c", 0.0962, 0.1031, 0.5982], ["I", "8c", 0.0634, 0.7479, 0.677], ["I", "8c", 0.1856, 0.0785, 0.2461], ["I", "8c", 0.2465, 0.6817, 0.9289]], "relaxed_in": "rVV10", "starting_structure": "a measured one from the Crystallography Open Database", "before_relaxation": {"space_group": "Pbca", "cell": {"a": 12.654, "b": 12.89, "c": 12.725}, "sites": [["Cd", "8c", 0.041, 0.2146, 0.0735], ["Cd", "8c", 0.0881, 0.0579, 0.7902], ["Cd", "8c", 0.0947, 0.5178, 0.9304], ["Cd", "8c", 0.2032, 0.5928, 0.5745], ["P", "8c", 0.0531, 0.5476, 0.452], ["P", "8c", 0.0964, 0.102, 0.5982], ["I", "8c", 0.0631, 0.7485, 0.676], ["I", "8c", 0.1828, 0.0748, 0.247], ["I", "8c", 0.2471, 0.6812, 0.9296]]}}, "measured": ["Measured at an unlisted temperature: a = 12.654 Å, b = 12.890 Å and c = 12.725 Å (Rebbah et al., Acta Crystallographica B, 1980; COD 1001135). The relaxed volume is 4.4% larger. In the measured cell, the relaxed fractional coordinates put every atom within 0.07 Å of its measured place."], "notes_on_the_results": {"notes": ["Relaxed Cd₄P₂I₃: space group Pbca, 72 atoms in the primitive cell, 30.10 Å³ per atom, 5.47 g/cm³", "Neighbours: Cd1 has 2 P at 2.52 and 2.53 Å (167° apart) and 4 I at 3.33 to 3.53 Å [1 more I at 3.94 Å]. Cd2 has 2 P at 2.55 Å (157° apart) and 3 I (1 at 3.16, 1 at 3.19 and 1 at 3.48 Å) [1 more I at 3.99 Å]. Cd3 has 2 P at 2.68 and 2.72 Å, 2 I at 2.90 and 2.92 Å and 1 Cd at 3.07 Å [CdP₂I₂ tetrahedron, angles 93 to 116°]. Cd4 has 2 P at 2.57 and 2.60 Å (145° apart), 3 I (1 at 3.02, 1 at 3.13 and 1 at 3.57 Å) and 1 Cd at 3.51 Å [1 more I at 4.10 Å]. P1 has 1 P at 2.21 Å and 3 Cd (1 at 2.53, 1 at 2.55 and 1 at 2.57 Å). P2 has 5 Cd at 2.52 to 2.72 Å. I1 has 4 Cd at 3.02 to 3.53 Å. I2 has 4 Cd at 2.90 to 3.48 Å. I3 has 4 Cd at 2.92 to 3.57 Å.", "Formation energy: −0.344 eV per atom, from hcp Cd (space group P6_3/mmc), black P (space group Cmce; measured enthalpies usually start from red P or else from white P, which lies higher) and solid I₂ (space group Cmce).", "Magnetism: no moments survive from a start with parallel spins.", "Band gap (rVV10): 1.25 eV, indirect, from a point near k = (0.44, 0, 0.22) to Γ. At their nearest, the two edges' k-points lie 0.24 Å⁻¹ apart. The least direct gap is 1.26 eV, at Γ. Spin–orbit coupling, which is left out, may narrow this gap. In our tests on 207 iodides, pooled over methods from PBE and r²SCAN to hybrids and G₀W₀, it took 0.2 eV off the gap in the median, and up to 0.5. Here k is in the reciprocal axes of the conventional cell."]}, "run_times": {"this_calculation": ["The learned potential PET-MAD, first guess at the structure, which DFT may not use (72 atoms): 16 s on 4 vCPUs (AMD EPYC).", "VASP, rVV10 single point, 2 runs (72 atoms): 17 min (2 k-points, spin-polarised, light settings) and 31 min (3×3×3 k-mesh) on 32 vCPUs.", "The learned potential PET-OMat, finite-difference Hessian to precondition DFT's relaxation (72 atoms): 22 s on 4 vCPUs (AMD EPYC).", "VASP, rVV10 relaxation (72 atoms, 2 k-points, 5 steps): 63 min on 32 vCPUs (Intel Xeon).", "VASP, rVV10 single point with band energies (72 atoms, 4 k-points, bands at 70 k-points): 5.1 h on 32 vCPUs (Intel Xeon).", "Together these used 221 vCPU-hours."]}}